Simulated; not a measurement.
{"series": "Hf0.5Zr0.5O2 with n uncompensated anion vacancies, in a cell of 32 formula units, as a (001) film at 0% strain", "what_changes": "the number n", "about": "These values are gathered from the members' own records, and the series may have further members that aren't given here. A pair of members is compared in the methods that have both. The methods disagree on it if two put it in opposite orders, each by more than any stated margin, and it's otherwise too close to tell if one is within that margin. Signs are counted likewise. A percentage is null where the mean size is within the margin. Agreement between methods doesn't show that they're right.", "quantities": [{"quantity": "the monoclinic (P2₁/c) phase's energy over that of the polar phase in the film's named orientation, in meV per formula unit", "methods_and_checks": ["DFT, from structures that the learned potential PET-MAD proposed. Each semilocal functional has its own relaxations, and any other method is a single point on those of r²SCAN+rVV10. A film is a bulk cell, strained from its own composition's stress-free polar phase. This phase takes its lowest orientation on that plane in r²SCAN+rVV10, while the polar one that it's set against isn't turned. The other methods mostly keep that orientation, which needn't be their lowest. The nearest checks against measurements follow, for r²SCAN+rVV10. The tetragonal phase's energy over the monoclinic's at 0 K, against the heats of that change in hot HfO2 and ZrO2: 28% too high on 2 values (mark 30%); the change is 98% off. This missed our marks. Whether the dopants with which one lab found a high remanent polarisation (Y, La, Sr, Ba, Nd, Sm and Er) favour polar over monoclinic HfO2, at 6.25%, more than those with a low one (Al, Ga, In, Mg, Co and Ni): 42 of 42 pairs go the right way. This met our marks. The order within either group wasn't tested. Which way HfO2's phases move with more Y, Sr, Ba, Mg or Ce, against experiment: 5 of 6 go the right way. This met our marks. The wrong one is Mg's."], "members": [{"member": "n = 0 (Hf16Zr16O64)", "r²SCAN+rVV10": -34.3, "r²SCAN": -48.2, "PBEsol": -50.7, "LDA": -39.8, "HSE06": -55.8}, {"member": "n = 1 (Hf16Zr16O63)", "r²SCAN+rVV10": -28.9, "r²SCAN": -42.9, "PBEsol": -45.1, "LDA": -34.0, "HSE06": -50.3}, {"member": "n = 2 (Hf16Zr16O62)", "r²SCAN+rVV10": -25.6, "r²SCAN": -39.2, "PBEsol": -38.9, "LDA": -28.6, "HSE06": -45.9}], "agreement": {"margin": 2.0, "all methods": {"on_each_member's_sign": {"agree": 3, "disagree": 0}, "on_each_pair's_order": {"agree": 3, "disagree": 0}}, "r²SCAN against r²SCAN+rVV10": {"on_each_member's_sign": {"agree": 3, "disagree": 0}, "on_each_pair's_order": {"agree": 3, "disagree": 0}, "mean_difference": -13.8, "mean_absolute_difference_as_percent_of_the_mean_size": 46.7, "mean_absolute_difference_in_changes_between_members_as_percent_of_their_mean_size": 4.6}, "PBEsol against r²SCAN+rVV10": {"on_each_member's_sign": {"agree": 3, "disagree": 0}, "on_each_pair's_order": {"agree": 3, "disagree": 0}, "mean_difference": -15.3, "mean_absolute_difference_as_percent_of_the_mean_size": 51.7, "mean_absolute_difference_in_changes_between_members_as_percent_of_their_mean_size": 35.6}, "LDA against r²SCAN+rVV10": {"on_each_member's_sign": {"agree": 3, "disagree": 0}, "on_each_pair's_order": {"agree": 3, "disagree": 0}, "mean_difference": -4.53, "mean_absolute_difference_as_percent_of_the_mean_size": 15.3, "mean_absolute_difference_in_changes_between_members_as_percent_of_their_mean_size": 28.7}, "HSE06 against r²SCAN+rVV10": {"on_each_member's_sign": {"agree": 3, "disagree": 0}, "on_each_pair's_order": {"agree": 3, "disagree": 0}, "mean_difference": -21.1, "mean_absolute_difference_as_percent_of_the_mean_size": 71.2, "mean_absolute_difference_in_changes_between_members_as_percent_of_their_mean_size": 13.8}}}, {"quantity": "the tetragonal (P4₂/nmc) phase's energy over that of the polar phase in the film's named orientation, in meV per formula unit", "methods_and_checks": ["DFT, from structures that the learned potential PET-MAD proposed. Each semilocal functional has its own relaxations, and any other method is a single point on those of r²SCAN+rVV10. A film is a bulk cell, strained from its own composition's stress-free polar phase. This phase takes its lowest orientation on that plane in r²SCAN+rVV10, while the polar one that it's set against isn't turned. The other methods mostly keep that orientation, which needn't be their lowest. The nearest checks against measurements follow, for r²SCAN+rVV10. The tetragonal phase's energy over the monoclinic's at 0 K, against the heats of that change in hot HfO2 and ZrO2: 28% too high on 2 values (mark 30%); the change is 98% off. This missed our marks. Whether the dopants with which one lab found a high remanent polarisation (Y, La, Sr, Ba, Nd, Sm and Er) favour polar over monoclinic HfO2, at 6.25%, more than those with a low one (Al, Ga, In, Mg, Co and Ni): 42 of 42 pairs go the right way. This met our marks. The order within either group wasn't tested. Which way HfO2's phases move with more Y, Sr, Ba, Mg or Ce, against experiment: 5 of 6 go the right way. This met our marks. The wrong one is Mg's."], "members": [{"member": "n = 0 (Hf16Zr16O64)", "r²SCAN+rVV10": 58.8, "r²SCAN": 60.0, "PBEsol": 56.3, "LDA": 49.5, "HSE06": 58.5}, {"member": "n = 1 (Hf16Zr16O63)", "r²SCAN+rVV10": 56.6, "r²SCAN": 57.5, "PBEsol": 55.0, "LDA": 48.2, "HSE06": 55.9}, {"member": "n = 2 (Hf16Zr16O62)", "r²SCAN+rVV10": 49.1, "r²SCAN": 49.8, "PBEsol": 49.4, "LDA": 42.1, "HSE06": 48.8}], "agreement": {"margin": 2.0, "all methods": {"on_each_member's_sign": {"agree": 3, "disagree": 0}, "on_each_pair's_order": {"agree": 2, "disagree": 0, "too_close_to_tell": 1}}, "r²SCAN against r²SCAN+rVV10": {"on_each_member's_sign": {"agree": 3, "disagree": 0}, "on_each_pair's_order": {"agree": 3, "disagree": 0}, "mean_difference": 0.933, "mean_absolute_difference_as_percent_of_the_mean_size": 1.7, "mean_absolute_difference_in_changes_between_members_as_percent_of_their_mean_size": 5.2}, "PBEsol against r²SCAN+rVV10": {"on_each_member's_sign": {"agree": 3, "disagree": 0}, "on_each_pair's_order": {"agree": 2, "disagree": 0, "too_close_to_tell": 1}, "mean_difference": -1.27, "mean_absolute_difference_as_percent_of_the_mean_size": 2.7, "mean_absolute_difference_in_changes_between_members_as_percent_of_their_mean_size": 28.9}, "LDA against r²SCAN+rVV10": {"on_each_member's_sign": {"agree": 3, "disagree": 0}, "on_each_pair's_order": {"agree": 2, "disagree": 0, "too_close_to_tell": 1}, "mean_difference": -8.23, "mean_absolute_difference_as_percent_of_the_mean_size": 15.0, "mean_absolute_difference_in_changes_between_members_as_percent_of_their_mean_size": 23.7}, "HSE06 against r²SCAN+rVV10": {"on_each_member's_sign": {"agree": 3, "disagree": 0}, "on_each_pair's_order": {"agree": 3, "disagree": 0}, "mean_difference": -0.433, "mean_absolute_difference_as_percent_of_the_mean_size": 0.8, "mean_absolute_difference_in_changes_between_members_as_percent_of_their_mean_size": 4.1}}}, {"quantity": "the best-oriented polar phase's energy over that of the polar phase in the film's named orientation, in meV per formula unit", "methods_and_checks": ["DFT, from structures that the learned potential PET-MAD proposed. Each semilocal functional has its own relaxations, and any other method is a single point on those of r²SCAN+rVV10. A film is a bulk cell, strained from its own composition's stress-free polar phase. This phase takes its lowest orientation on that plane in r²SCAN+rVV10, while the polar one that it's set against isn't turned. The other methods mostly keep that orientation, which needn't be their lowest. The nearest checks against measurements follow, for r²SCAN+rVV10. The tetragonal phase's energy over the monoclinic's at 0 K, against the heats of that change in hot HfO2 and ZrO2: 28% too high on 2 values (mark 30%); the change is 98% off. This missed our marks. Whether the dopants with which one lab found a high remanent polarisation (Y, La, Sr, Ba, Nd, Sm and Er) favour polar over monoclinic HfO2, at 6.25%, more than those with a low one (Al, Ga, In, Mg, Co and Ni): 42 of 42 pairs go the right way. This met our marks. The order within either group wasn't tested. Which way HfO2's phases move with more Y, Sr, Ba, Mg or Ce, against experiment: 5 of 6 go the right way. This met our marks. The wrong one is Mg's."], "members": [{"member": "n = 0 (Hf16Zr16O64)", "r²SCAN+rVV10": 0.0, "r²SCAN": 0.0, "PBEsol": 0.0, "LDA": 0.0, "HSE06": 0.0}, {"member": "n = 1 (Hf16Zr16O63)", "r²SCAN+rVV10": 0.0, "r²SCAN": 0.0, "PBEsol": 0.0, "LDA": 0.0, "HSE06": 0.0}, {"member": "n = 2 (Hf16Zr16O62)", "r²SCAN+rVV10": 0.0, "r²SCAN": 0.0, "PBEsol": 0.0, "LDA": 0.0, "HSE06": 0.1}], "agreement": {"margin": 2.0, "all methods": {"on_each_member's_sign": {"agree": 0, "disagree": 0, "too_close_to_tell": 3}, "on_each_pair's_order": {"agree": 0, "disagree": 0, "too_close_to_tell": 3}}, "r²SCAN against r²SCAN+rVV10": {"on_each_member's_sign": {"agree": 0, "disagree": 0, "too_close_to_tell": 3}, "on_each_pair's_order": {"agree": 0, "disagree": 0, "too_close_to_tell": 3}, "mean_difference": 0.0, "mean_absolute_difference_as_percent_of_the_mean_size": null, "mean_absolute_difference_in_changes_between_members_as_percent_of_their_mean_size": null}, "PBEsol against r²SCAN+rVV10": {"on_each_member's_sign": {"agree": 0, "disagree": 0, "too_close_to_tell": 3}, "on_each_pair's_order": {"agree": 0, "disagree": 0, "too_close_to_tell": 3}, "mean_difference": 0.0, "mean_absolute_difference_as_percent_of_the_mean_size": null, "mean_absolute_difference_in_changes_between_members_as_percent_of_their_mean_size": null}, "LDA against r²SCAN+rVV10": {"on_each_member's_sign": {"agree": 0, "disagree": 0, "too_close_to_tell": 3}, "on_each_pair's_order": {"agree": 0, "disagree": 0, "too_close_to_tell": 3}, "mean_difference": 0.0, "mean_absolute_difference_as_percent_of_the_mean_size": null, "mean_absolute_difference_in_changes_between_members_as_percent_of_their_mean_size": null}, "HSE06 against r²SCAN+rVV10": {"on_each_member's_sign": {"agree": 0, "disagree": 0, "too_close_to_tell": 3}, "on_each_pair's_order": {"agree": 0, "disagree": 0, "too_close_to_tell": 3}, "mean_difference": 0.0333, "mean_absolute_difference_as_percent_of_the_mean_size": null, "mean_absolute_difference_in_changes_between_members_as_percent_of_their_mean_size": null}}}, {"quantity": "the polar phase's gap, in eV", "methods_and_checks": ["DFT, from structures that the learned potential PET-MAD proposed. Each semilocal functional has its own relaxations, and any other method is a single point on those of r²SCAN+rVV10. A film is a bulk cell, strained from its own composition's stress-free polar phase. The gap counts a defect's level. The nearest checks against measurements follow. The HSE06 gap, against a film of Hf0.5Zr0.5O2: 6% too high on 1 value (mark 10%). This met our marks."], "members": [{"member": "n = 0 (Hf16Zr16O64)", "r²SCAN+rVV10": 4.58, "r²SCAN": 4.58, "PBEsol": 4.03, "LDA": 4.06, "HSE06": 5.72}, {"member": "n = 1 (Hf16Zr16O63)", "r²SCAN+rVV10": 1.78, "r²SCAN": 1.76, "PBEsol": 1.43, "LDA": 1.4, "HSE06": 2.41}, {"member": "n = 2 (Hf16Zr16O62)", "r²SCAN+rVV10": 1.73, "r²SCAN": 1.72, "PBEsol": 1.41, "LDA": 1.39, "HSE06": 2.37}], "agreement": {"margin": 0.03, "all methods": {"on_each_member's_sign": {"agree": 3, "disagree": 0}, "on_each_pair's_order": {"agree": 2, "disagree": 0, "too_close_to_tell": 1}}, "r²SCAN against r²SCAN+rVV10": {"on_each_member's_sign": {"agree": 3, "disagree": 0}, "on_each_pair's_order": {"agree": 3, "disagree": 0}, "mean_difference": -0.01, "mean_absolute_difference_as_percent_of_the_mean_size": 0.4, "mean_absolute_difference_in_changes_between_members_as_percent_of_their_mean_size": 0.7}, "PBEsol against r²SCAN+rVV10": {"on_each_member's_sign": {"agree": 3, "disagree": 0}, "on_each_pair's_order": {"agree": 2, "disagree": 0, "too_close_to_tell": 1}, "mean_difference": -0.407, "mean_absolute_difference_as_percent_of_the_mean_size": 15.1, "mean_absolute_difference_in_changes_between_members_as_percent_of_their_mean_size": 8.1}, "LDA against r²SCAN+rVV10": {"on_each_member's_sign": {"agree": 3, "disagree": 0}, "on_each_pair's_order": {"agree": 2, "disagree": 0, "too_close_to_tell": 1}, "mean_difference": -0.413, "mean_absolute_difference_as_percent_of_the_mean_size": 15.3, "mean_absolute_difference_in_changes_between_members_as_percent_of_their_mean_size": 6.3}, "HSE06 against r²SCAN+rVV10": {"on_each_member's_sign": {"agree": 3, "disagree": 0}, "on_each_pair's_order": {"agree": 3, "disagree": 0}, "mean_difference": 0.803, "mean_absolute_difference_as_percent_of_the_mean_size": 29.8, "mean_absolute_difference_in_changes_between_members_as_percent_of_their_mean_size": 17.9}}}, {"quantity": "the barrier to uniform reversal by the tetragonal structure, in meV per formula unit", "methods_and_checks": ["DFT, from structures that the learned potential PET-MAD proposed. Each semilocal functional has its own relaxations, and any other method is a single point on those of r²SCAN+rVV10. A film is a bulk cell, strained from its own composition's stress-free polar phase. A barrier is its top over the starting state, so it leaves out the larger climb from any lower structure on the way. Barriers have no measured values. The nearest checks against measurements follow, for r²SCAN+rVV10. The steepest slope of a uniform reversal's energy against its polarisation, on the route where it's least, against the coercive fields along c of (111) HfO2 films with Ce, Y or Zr: 7.7 times as large on 5 values (mark 50%). This missed our marks. Films switch by nuclei and moving walls."], "members": [{"member": "n = 0 (Hf16Zr16O64)", "r²SCAN+rVV10": 64.5, "r²SCAN": 63.1, "PBEsol": 61.8, "LDA": 60.5, "HSE06": 61.9}, {"member": "n = 1 (Hf16Zr16O63)", "note": "Its own record lists a doubt. In r²SCAN the band by the tetragonal structure settled on another way than in r²SCAN+rVV10, so its top (61.6 meV per formula unit) isn't counted as this route's barrier. In PBEsol the band by the tetragonal structure settled on another way than in r²SCAN+rVV10, so its top (61.2 meV per formula unit) isn't counted as this route's barrier.", "r²SCAN+rVV10": 63.3, "LDA": 60.2, "HSE06": 60.2}, {"member": "n = 2 (Hf16Zr16O62)", "note": "No value, for a reason that its own record gives."}], "agreement": {"margin": 2.0, "all methods": {"on_each_member's_sign": {"agree": 2, "disagree": 0}, "on_each_pair's_order": {"agree": 0, "disagree": 0, "too_close_to_tell": 1}}, "LDA against r²SCAN+rVV10": {"on_each_member's_sign": {"agree": 2, "disagree": 0}, "on_each_pair's_order": {"agree": 0, "disagree": 0, "too_close_to_tell": 1}, "mean_difference": -3.55, "mean_absolute_difference_as_percent_of_the_mean_size": 5.6, "mean_absolute_difference_in_changes_between_members_as_percent_of_their_mean_size": null}, "HSE06 against r²SCAN+rVV10": {"on_each_member's_sign": {"agree": 2, "disagree": 0}, "on_each_pair's_order": {"agree": 0, "disagree": 0, "too_close_to_tell": 1}, "mean_difference": -2.85, "mean_absolute_difference_as_percent_of_the_mean_size": 4.5, "mean_absolute_difference_in_changes_between_members_as_percent_of_their_mean_size": null}}}, {"quantity": "the barrier to uniform reversal across the cation planes, in meV per formula unit", "methods_and_checks": ["DFT, from structures that the learned potential PET-MAD proposed. Each semilocal functional has its own relaxations, and any other method is a single point on those of r²SCAN+rVV10. A film is a bulk cell, strained from its own composition's stress-free polar phase. A barrier is its top over the starting state, so it leaves out the larger climb from any lower structure on the way. Barriers have no measured values. The nearest checks against measurements follow, for r²SCAN+rVV10. The steepest slope of a uniform reversal's energy against its polarisation, on the route where it's least, against the coercive fields along c of (111) HfO2 films with Ce, Y or Zr: 7.7 times as large on 5 values (mark 50%). This missed our marks. Films switch by nuclei and moving walls."], "members": [{"member": "n = 0 (Hf16Zr16O64)", "r²SCAN+rVV10": 150.5, "r²SCAN": 164.5, "PBEsol": 154.6, "LDA": 150.6, "HSE06": 183.8}, {"member": "n = 1 (Hf16Zr16O63)", "r²SCAN+rVV10": 139.9, "r²SCAN": 155.1, "PBEsol": 143.0, "LDA": 135.9, "HSE06": 174.7}, {"member": "n = 2 (Hf16Zr16O62)", "r²SCAN+rVV10": 129.0, "r²SCAN": 145.3, "PBEsol": 131.0, "LDA": 121.7, "HSE06": 164.9}], "agreement": {"margin": 2.0, "all methods": {"on_each_member's_sign": {"agree": 3, "disagree": 0}, "on_each_pair's_order": {"agree": 3, "disagree": 0}}, "r²SCAN against r²SCAN+rVV10": {"on_each_member's_sign": {"agree": 3, "disagree": 0}, "on_each_pair's_order": {"agree": 3, "disagree": 0}, "mean_difference": 15.2, "mean_absolute_difference_as_percent_of_the_mean_size": 10.8, "mean_absolute_difference_in_changes_between_members_as_percent_of_their_mean_size": 10.7}, "PBEsol against r²SCAN+rVV10": {"on_each_member's_sign": {"agree": 3, "disagree": 0}, "on_each_pair's_order": {"agree": 3, "disagree": 0}, "mean_difference": 3.07, "mean_absolute_difference_as_percent_of_the_mean_size": 2.2, "mean_absolute_difference_in_changes_between_members_as_percent_of_their_mean_size": 9.8}, "LDA against r²SCAN+rVV10": {"on_each_member's_sign": {"agree": 3, "disagree": 0}, "on_each_pair's_order": {"agree": 3, "disagree": 0}, "mean_difference": -3.73, "mean_absolute_difference_as_percent_of_the_mean_size": 2.7, "mean_absolute_difference_in_changes_between_members_as_percent_of_their_mean_size": 34.4}, "HSE06 against r²SCAN+rVV10": {"on_each_member's_sign": {"agree": 3, "disagree": 0}, "on_each_pair's_order": {"agree": 3, "disagree": 0}, "mean_difference": 34.7, "mean_absolute_difference_as_percent_of_the_mean_size": 24.8, "mean_absolute_difference_in_changes_between_members_as_percent_of_their_mean_size": 12.1}}}, {"quantity": "the barrier on the lowest free path found, in meV per formula unit", "methods_and_checks": ["DFT, from structures that the learned potential PET-MAD proposed. Each semilocal functional has its own relaxations, and any other method is a single point on those of r²SCAN+rVV10. A film is a bulk cell, strained from its own composition's stress-free polar phase. A barrier is its top over the starting state, so it leaves out the larger climb from any lower structure on the way. On a free path the rows of atoms needn't reverse in step, so its barrier depends on the cell's size. The main method is r²SCAN+rVV10. The other methods have only the saddle that is highest in the main one. Barriers have no measured values. The nearest checks against measurements follow, for r²SCAN+rVV10. The steepest slope of a uniform reversal's energy against its polarisation, on the route where it's least, against the coercive fields along c of (111) HfO2 films with Ce, Y or Zr: 7.7 times as large on 5 values (mark 50%). This missed our marks. Films switch by nuclei and moving walls."], "members": [{"member": "n = 0 (Hf16Zr16O64)", "r²SCAN+rVV10": 35.5, "r²SCAN": 36.3, "PBEsol": 32.4, "LDA": 34.7, "HSE06": 38.9}, {"member": "n = 1 (Hf16Zr16O63)", "r²SCAN+rVV10": 35.8, "r²SCAN": 36.7, "PBEsol": 32.7, "LDA": 34.8, "HSE06": 39.4}, {"member": "n = 2 (Hf16Zr16O62)", "note": "Its own record lists a doubt. r²SCAN+rVV10 found no saddle near the free path's top, which was only relaxed across PET-MAD's path, and wasn't relaxed in other functionals.", "r²SCAN+rVV10": 37.1, "HSE06": 41.6}], "agreement": {"margin": 2.0, "all methods": {"on_each_member's_sign": {"agree": 3, "disagree": 0}, "on_each_pair's_order": {"agree": 0, "disagree": 0, "too_close_to_tell": 3}}, "HSE06 against r²SCAN+rVV10": {"on_each_member's_sign": {"agree": 3, "disagree": 0}, "on_each_pair's_order": {"agree": 0, "disagree": 0, "too_close_to_tell": 3}, "mean_difference": 3.83, "mean_absolute_difference_as_percent_of_the_mean_size": 10.6, "mean_absolute_difference_in_changes_between_members_as_percent_of_their_mean_size": null}, "r²SCAN against r²SCAN+rVV10": {"on_each_member's_sign": {"agree": 2, "disagree": 0}, "on_each_pair's_order": {"agree": 0, "disagree": 0, "too_close_to_tell": 1}, "mean_difference": 0.85, "mean_absolute_difference_as_percent_of_the_mean_size": 2.4, "mean_absolute_difference_in_changes_between_members_as_percent_of_their_mean_size": null}, "PBEsol against r²SCAN+rVV10": {"on_each_member's_sign": {"agree": 2, "disagree": 0}, "on_each_pair's_order": {"agree": 0, "disagree": 0, "too_close_to_tell": 1}, "mean_difference": -3.1, "mean_absolute_difference_as_percent_of_the_mean_size": 8.7, "mean_absolute_difference_in_changes_between_members_as_percent_of_their_mean_size": null}, "LDA against r²SCAN+rVV10": {"on_each_member's_sign": {"agree": 2, "disagree": 0}, "on_each_pair's_order": {"agree": 0, "disagree": 0, "too_close_to_tell": 1}, "mean_difference": -0.9, "mean_absolute_difference_as_percent_of_the_mean_size": 2.5, "mean_absolute_difference_in_changes_between_members_as_percent_of_their_mean_size": null}}}, {"quantity": "the polarisation that reverses by the tetragonal structure, in μC/cm²", "methods_and_checks": ["DFT, from structures that the learned potential PET-MAD proposed. Each semilocal functional has its own relaxations, and any other method is a single point on those of r²SCAN+rVV10. A film is a bulk cell, strained from its own composition's stress-free polar phase. The nearest checks against measurements follow, for r²SCAN+rVV10. The polarisation by the tetragonal route, against spontaneous ones inferred from Y-doped HfO2 films: 12% off on 3 values (mark 20%). This met our marks. That polarisation, against √3 times the remanent one of (111) HfO2 films with Ce, Y or Zr: 2.1 times as large on 5 values (mark 20%); the changes are 46% off; 2 of 2 go the right way. This missed our marks. A remanent value counts only the part of a film that is polar and switches."], "members": [{"member": "n = 0 (Hf16Zr16O64)", "r²SCAN+rVV10": 53.8, "r²SCAN": 52.0, "PBEsol": 54.5, "LDA": 56.6}, {"member": "n = 1 (Hf16Zr16O63)", "r²SCAN+rVV10": 54.8, "r²SCAN": 52.7, "PBEsol": 55.4, "LDA": 57.7}, {"member": "n = 2 (Hf16Zr16O62)", "note": "No value, for a reason that its own record gives."}], "agreement": {"margin": 0.3, "all methods": {"on_each_member's_sign": {"agree": 2, "disagree": 0}, "on_each_pair's_order": {"agree": 1, "disagree": 0}}, "r²SCAN against r²SCAN+rVV10": {"on_each_member's_sign": {"agree": 2, "disagree": 0}, "on_each_pair's_order": {"agree": 1, "disagree": 0}, "mean_difference": -1.95, "mean_absolute_difference_as_percent_of_the_mean_size": 3.6, "mean_absolute_difference_in_changes_between_members_as_percent_of_their_mean_size": 30.0}, "PBEsol against r²SCAN+rVV10": {"on_each_member's_sign": {"agree": 2, "disagree": 0}, "on_each_pair's_order": {"agree": 1, "disagree": 0}, "mean_difference": 0.65, "mean_absolute_difference_as_percent_of_the_mean_size": 1.2, "mean_absolute_difference_in_changes_between_members_as_percent_of_their_mean_size": 10.0}, "LDA against r²SCAN+rVV10": {"on_each_member's_sign": {"agree": 2, "disagree": 0}, "on_each_pair's_order": {"agree": 1, "disagree": 0}, "mean_difference": 2.85, "mean_absolute_difference_as_percent_of_the_mean_size": 5.2, "mean_absolute_difference_in_changes_between_members_as_percent_of_their_mean_size": 10.0}}}, {"quantity": "the polarisation that reverses across the cation planes, in μC/cm²", "methods_and_checks": ["DFT, from structures that the learned potential PET-MAD proposed. Each semilocal functional has its own relaxations, and any other method is a single point on those of r²SCAN+rVV10. A film is a bulk cell, strained from its own composition's stress-free polar phase. The nearest checks against measurements follow, for r²SCAN+rVV10. The polarisation by the tetragonal route, against spontaneous ones inferred from Y-doped HfO2 films: 12% off on 3 values (mark 20%). This met our marks. That polarisation, against √3 times the remanent one of (111) HfO2 films with Ce, Y or Zr: 2.1 times as large on 5 values (mark 20%); the changes are 46% off; 2 of 2 go the right way. This missed our marks. A remanent value counts only the part of a film that is polar and switches."], "members": [{"member": "n = 0 (Hf16Zr16O64)", "r²SCAN+rVV10": 67.3, "r²SCAN": 68.5, "PBEsol": 66.9, "LDA": 66.8}, {"member": "n = 1 (Hf16Zr16O63)", "r²SCAN+rVV10": 66.4, "r²SCAN": 67.9, "PBEsol": 66.1, "LDA": 65.7}, {"member": "n = 2 (Hf16Zr16O62)", "r²SCAN+rVV10": 65.5, "r²SCAN": 67.0, "PBEsol": 65.1, "LDA": 64.6}], "agreement": {"margin": 0.3, "all methods": {"on_each_member's_sign": {"agree": 3, "disagree": 0}, "on_each_pair's_order": {"agree": 3, "disagree": 0}}, "r²SCAN against r²SCAN+rVV10": {"on_each_member's_sign": {"agree": 3, "disagree": 0}, "on_each_pair's_order": {"agree": 3, "disagree": 0}, "mean_difference": 1.4, "mean_absolute_difference_as_percent_of_the_mean_size": 2.1, "mean_absolute_difference_in_changes_between_members_as_percent_of_their_mean_size": 16.7}, "PBEsol against r²SCAN+rVV10": {"on_each_member's_sign": {"agree": 3, "disagree": 0}, "on_each_pair's_order": {"agree": 3, "disagree": 0}, "mean_difference": -0.367, "mean_absolute_difference_as_percent_of_the_mean_size": 0.6, "mean_absolute_difference_in_changes_between_members_as_percent_of_their_mean_size": 5.6}, "LDA against r²SCAN+rVV10": {"on_each_member's_sign": {"agree": 3, "disagree": 0}, "on_each_pair's_order": {"agree": 3, "disagree": 0}, "mean_difference": -0.7, "mean_absolute_difference_as_percent_of_the_mean_size": 1.1, "mean_absolute_difference_in_changes_between_members_as_percent_of_their_mean_size": 22.2}}}]}